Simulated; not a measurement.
{"formula": "C14H14CuIN2O2", "space_group": "Pc", "property": "refractive index and optical absorption", "method": {"name": "r²SCAN+rVV10 by independent particles, moved to HSE06's gap, without excitons, local fields, phonons or spin–orbit coupling", "program": "dft", "known_error": "In our tests on 54 crystals with direct gaps over 1.2 eV, it missed the refractive index measured below the gap by 3% on average, while Abbe numbers were about a quarter too high, and absorption near the edge was often only half the measured."}, "notes": ["Local fields would lower the index and the absorption most for light polarised perpendicular to its chains. If p, d or f levels of I form a band edge, spin–orbit coupling mixes them, which can brighten a weak or forbidden transition, though not one that parity forbids, and can shrink the spread between polarisations.", "The onsets share the error of HSE06's gap. In our tests on 80 compounds of Cu or Ag, HSE06 missed the measured gap by 0.35 eV on average, and was usually too narrow.", "The remaining notes are on the crystal's structure and ground state.", "r²SCAN binds monovalent Cu in halides too weakly against divalent Cu and the metal, by 0.3 to 0.5 eV for each Cu atom in our tests against measurement. So it makes the real CuCl, CuBr and CuI unstable, and halides with less Cu too stable.", "r²SCAN+rVV10 puts Cu's and Ag's filled d levels too high, so such a compound's gap is typically 0.6 to 1.1 eV too narrow, and can close."], "structure": {"cell": {"a": 12.209, "b": 4.103, "c": 14.932, "beta": 107.27}, "sites": [["N", "2a", -0.0001, 0.0294, -0.0014], ["N", "2a", 0.2717, 0.024, 0.5642], ["H", "2a", 0.0788, 0.2641, 0.6122], ["H", "2a", 0.1921, 0.2718, 0.1384], ["H", "2a", 0.328, 0.1622, 0.292], ["H", "2a", 0.3665, 0.321, 0.504], ["H", "2a", 0.4076, 0.1652, 0.914], ["H", "2a", 0.5148, 0.1323, 0.423], ["H", "2a", 0.5205, 0.4302, 0.6534], ["H", "2a", 0.5543, 0.2542, 0.9763], ["H", "2a", 0.7133, 0.264, 0.2712], ["H", "2a", 0.7554, 0.1187, 0.7366], ["H", "2a", 0.7545, 0.451, 0.9676], ["H", "2a", 0.8612, 0.1791, 0.2832], ["H", "2a", 0.9059, 0.3257, 0.8917], ["H", "2a", 0.9438, 0.1449, 0.7], ["Cu", "2a", 0.1355, 0.0007, 0.4505], ["C", "2a", 0.0068, 0.103, 0.5824], ["C", "2a", 0.2648, 0.1128, 0.1441], ["C", "2a", 0.3428, 0.0522, 0.2307], ["C", "2a", 0.3639, 0.2126, 0.5695], ["C", "2a", 0.4359, 0.1507, 0.7361], ["C", "2a", 0.4479, 0.2772, 0.6527], ["C", "2a", 0.4972, 0.1296, 0.9161], ["C", "2a", 0.5173, 0.2518, 0.8276], ["C", "2a", 0.7555, 0.2725, 0.1428], ["C", "2a", 0.7723, 0.1436, 0.2399], ["C", "2a", 0.8259, 0.294, 0.002], ["C", "2a", 0.8373, 0.1695, 0.0914], ["C", "2a", 0.9087, 0.2215, 0.9591], ["C", "2a", 0.9294, 0.0366, 0.6313], ["O", "2a", 0.5955, 0.4394, 0.8292], ["O", "2a", 0.6788, 0.4652, 0.1063], ["I", "2a", 0.1358, 0.4997, 0.8426]], "relaxed_in": "r²SCAN+rVV10", "starting_structure": "a measured one from the Crystallography Open Database"}, "values": {"refractive_index_at_long_wavelengths": 1.96, "electronic_permittivity": 3.84, "refractive_index_at_589_nm": 1.95, "refractive_index_at_589_nm_by_polarisation": {"along b": 1.8, "along c": 1.96, "perpendicular to the bc plane": 2.08}, "birefringence_at_long_wavelengths": 0.22, "birefringence_at_589_nm": 0.273, "abbe_number": null, "onset_of_direct_absorption_at_1_per_μm_eV": 1.67, "onset_above_band_gap_eV": 0.02, "onset_of_direct_absorption_at_10_per_μm_eV": 1.77, "direct_absorption_at_589_nm_per_μm": 9.3, "efficiency_of_an_ideal_solar_cell_0.5_μm_thick_by_direct_absorption_percent": 28.8}, "ground_state": {"method": "r²SCAN+rVV10", "program": "dft", "energy_above_hull_meV_per_atom": 211, "magnetic_order": "none"}, "notes_on_the_results": {"notes": ["Every transition is moved up by 0.73 eV, which makes the least direct gap 1.65 eV, as in HSE06. That is also its band gap.", "The transition across r²SCAN+rVV10's least direct gap, at Γ, is weak: its Kane energy 2|p|²/m is 0.05 eV, as a mean over polarisations. No transition at that point up to 3.0 eV higher has a mean Kane energy of 1 eV.", "Some polarisation reaches 1 per μm at 1.65 eV, and at 1.73 eV all of them do, a spread of 0.08 eV. The first polarisation lies along b and the last along c, 90° apart.", "Up to 9 eV, the mean ε₂, smoothed by 0.1 eV, has 7 peaks, of which the lowest in energy and the most prominent are 2.1 at 1.8 eV, 2.3 at 2.9 eV, 1.9 at 4.7 eV and 3.3 at 7.1 eV.", "Light of 589 nm lies above the direct gap, so the index there is the real part of a complex one, which we haven't tested and which can change fast with the wavelength. The mean index doesn't rise from 656 nm to 486, where it is 1.96 and 1.90, so it has no Abbe number.", "Sunlight (AM1.5G) offers 24.0 mA/cm² above the band gap of 1.65 eV, of which a film 500 nm thick on a mirror, with no reflection at its front, absorbs 23.1. With only the radiative loss of a perfect absorber with that gap, a film's efficiency would be 28.8%.", "The remaining notes are on the crystal's structure and ground state.", "Its volume ends 6% smaller than in the measured structure from which it began. The calculation leaves out thermal and zero-point expansion."]}, "run_times": {"this_property": ["HSE06 single point with band energies (68 atoms, 18 k-points, bands at 6 k-points): 47 s on 32 vCPUs (AMD EPYC).", "r²SCAN+rVV10 single point with independent-particle optics (68 atoms, 56 k-points, 28-point k-mesh for the optics, 297 bands, k·p interpolation between the k-points): 1.9 min on 16 vCPUs (AMD EPYC).", "r²SCAN+rVV10 single point with independent-particle optics (68 atoms, 56 k-points, 1 k-point for the optics, 82 empty bands): 96 s on 16 vCPUs (AMD EPYC).", "Together these used 82 vCPU-minutes."]}}